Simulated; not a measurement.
{"material": "Sr2Pt2In", "space_group": "C2/c (15)", "method": "Plane-wave PAW DFT in our DFT code, on a perfect, fully ordered crystal, which may really be disordered, or stable only at another pressure or temperature. The main method, r²SCAN, relaxed it at 0 K within its space group, and searched its primitive cell for a lower electronic or magnetic state. Its Fermi surface is in r²SCAN, PBEsol, LAK (the meta-GGA of Lebeda, Aschebrock and Kümmel), HSE06 and r²SCAN with spin–orbit coupling, all from that structure and any moments, with no further search. Spin–orbit coupling is left out unless it's named. The interpolated bands were cut into sheets at a row of energies, for a thermal mean at 295 K, and Chambers's formula was summed over the electrons' semiclassical orbits on them, without magnetic breakdown. Except in any section on phonons, the scattering isn't calculated. Every state is assumed to have either the same mean free path λ or the same relaxation time, whose size then cancels from the weak-field Hall coefficient.", "definitions": "The Hall tensor R is that of E = (R B) × J, and is negative for electrons. Its mean is a third of its trace. The Hall density is 1/|eR|, from that mean, and counts the carriers only for a single round pocket. ρλ is the resistivity times an equal path, and its mean is that of the mean conductivity. The Hall mobility is the size of the mean R over the mean resistivity, so in an anisotropic metal it mixes directions. It's left out where the anisotropy is extreme, or puts it above the mobility for every choice of axes. The ballistic conductance is per area of the named plane. x lies along a, y in the plane of a and b, and z at right angles to both.", "tests": "Our tests, as shares of a Hall tensor's largest component (or of 0.5e-10 m³/C, if that is more), for assumed scattering: in the main method, finer meshes and sheets moved about 4,000 metals' tensors at 0 K by a median 0.3%, about one in 100 by over 10%, and the worst by 56%. Our own sum over the triangles stands in for the orbits where the usual sheets failed, where ρλ differs over tenfold between directions, or where the tensors at 0 and 295 K lie very far apart. In PBEsol, VASP with BoltzTraP2 repeated 131 cells of up to 8 atoms within a median 2.5% for equal paths and 5% for equal times, though a tenth were over about 20% off, and the worst 73%. The finer settings moved the mean transverse magnetoresistance at 100 T nm by a median 0.3% of itself and up to 20%, where it's over 0.001%. HSE06's k-mesh is twice as coarse as the others', and neither it nor the phonons' meshes were tested.", "lab_check": "Our Hall coefficients missed their lab check, which was fixed beforehand for equal paths. In 15 nonmagnetic compounds at room temperature, two of them silicides and none an aluminide, the main method's differed from the measured ones by a median 59%, with one sign wrong, and 5 of 14 elements' signs were wrong too. For equal times the compounds' differed by 57%, with no sign wrong. With the phonons' own scattering they differed by 39%, with no sign wrong, in the 14 that gave a value. Most of the measurements are of films or were read off figures, and three doubtful ones were left out. Other studies of three of our worst misses, which we looked for only afterwards, differ from those used by up to tenfold and lie nearer to ours, so these figures may overstate our errors up to twofold.", "doubts": ["Some of these results are doubtful; see the notes after them."], "with_the_phonons'_scattering": "Its phonons weren't calculated, so its stability is unchecked too.", "Hall_coefficient_at_295_K_for_assumed_scattering_1e-10_m3_C": {"r²SCAN": {"equal_mean_free_paths": {"xx": -10.4, "xz": -4.73, "yy": -1.69, "zx": -2.51, "zz": 6.28, "mean": -1.95}, "equal_relaxation_times": {"xx": -17.6, "xz": -6.21, "yy": -11.1, "zx": -5.43, "zz": -1.77, "mean": -10.2}}, "PBEsol": {"equal_mean_free_paths": {"xx": -8.96, "xz": -3.91, "yy": -1.71, "zx": -2.03, "zz": 3.48, "mean": -2.4}, "equal_relaxation_times": {"xx": -14.0, "xz": -5.56, "yy": -9.11, "zx": -4.57, "zz": -0.343, "mean": -7.81}}, "LAK": {"equal_mean_free_paths": {"xx": -11.7, "xz": -5.32, "yy": -0.517, "zx": -3.1, "zz": 7.97, "mean": -1.42}, "equal_relaxation_times": {"xx": -20.2, "xz": -6.64, "yy": -10.7, "zx": -5.63, "zz": -1.06, "mean": -10.6}}, "HSE06": {"equal_mean_free_paths": {"xx": -11.4, "xz": -5.43, "yy": -0.838, "zx": -3.45, "zz": 11.2, "mean": -0.353}, "equal_relaxation_times": {"xx": -17.5, "xz": -6.55, "yy": -9.98, "zx": -7.28, "zz": 0.266, "mean": -9.06}}, "r²SCAN with spin–orbit coupling": {"equal_mean_free_paths": {"xx": -14.7, "xz": -5.94, "yy": -6.29, "zx": -2.73, "zz": 4.08, "mean": -5.65}, "equal_relaxation_times": {"xx": -23.1, "xz": -6.59, "yy": -20.7, "zx": -8.08, "zz": -13.1, "mean": -19.0}}}, "its_mean_for_equal_paths": {"sign": "All 5 methods with a value have it negative, though they share that assumption.", "range_across_methods_1e-10_m3_C": 5.3, "as_percent_of_their_mean_size": 220.0}, "from_that_mean": {"r²SCAN": {"sign": "as of electrons", "Hall_density_1e22_per_cm3": 3.21, "Hall_density_per_atom": 0.808, "Hall_mobility_for_each_nm_of_path_cm2_V_s": 0.506}, "PBEsol": {"sign": "as of electrons", "Hall_density_1e22_per_cm3": 2.6, "Hall_density_per_atom": 0.656, "Hall_mobility_for_each_nm_of_path_cm2_V_s": 0.707}, "LAK": {"sign": "as of electrons", "Hall_density_1e22_per_cm3": 4.39, "Hall_density_per_atom": 1.11, "Hall_mobility_for_each_nm_of_path_cm2_V_s": 0.34}, "r²SCAN with spin–orbit coupling": {"sign": "as of electrons", "Hall_density_1e22_per_cm3": 1.11, "Hall_density_per_atom": 0.279, "Hall_mobility_for_each_nm_of_path_cm2_V_s": 1.24}}, "by_band_in_r²SCAN_for_equal_paths": {"about": "The bands near the Fermi level, upwards in energy, but for those with next to no part. Two that a screw axis sticks together on a face of the zone count as one.", "bands": [{"percent_of_the_conductivity": 0.5, "part_of_the_mean_Hall_coefficient_1e-10_m3_C": 0.767}, {"percent_of_the_conductivity": 4.0, "part_of_the_mean_Hall_coefficient_1e-10_m3_C": 2.84}, {"percent_of_the_conductivity": 47.7, "part_of_the_mean_Hall_coefficient_1e-10_m3_C": 8.85}, {"percent_of_the_conductivity": 47.8, "part_of_the_mean_Hall_coefficient_1e-10_m3_C": -14.4}]}, "magnetoresistance": {"about": "The rise of the resistivity in a field, in % and to no finer than 0.001, for equal paths. It depends only on the field times the path. A mean is over fields and currents along x, y and z. These values have no lab check.", "transverse_mean": {"r²SCAN": {"100 T nm": 3.1, "1000 T nm": 66.0}, "PBEsol": {"100 T nm": 2.9, "1000 T nm": 63.0}, "LAK": {"100 T nm": 3.2, "1000 T nm": 68.0}, "HSE06": {"100 T nm": 3.2, "1000 T nm": 66.0}, "r²SCAN with spin–orbit coupling": {"100 T nm": 2.6, "1000 T nm": 61.0}}, "longitudinal_mean": {"r²SCAN": {"100 T nm": 1.5, "1000 T nm": 31.0}, "PBEsol": {"100 T nm": 1.4, "1000 T nm": 31.0}, "LAK": {"100 T nm": 1.5, "1000 T nm": 32.0}, "HSE06": {"100 T nm": 1.5, "1000 T nm": 31.0}, "r²SCAN with spin–orbit coupling": {"100 T nm": 1.3, "1000 T nm": 28.0}}, "in_r²SCAN_at_100_T_nm": {"field along x": {"current along x": 1.6, "current along y": 2.0, "current along z": 2.3}, "field along y": {"current along x": 4.6, "current along y": 1.7, "current along z": 4.2}, "field along z": {"current along x": 3.2, "current along y": 2.5, "current along z": 1.2}}}, "Fermi_surface": {"r²SCAN": {"rho_lambda_1e-16_ohm_m2": {"xx": 36.1, "xz": 5.11, "yy": 50.7, "zx": 5.11, "zz": 34.0, "mean": 38.5}, "mean_speed_1e5_m_s": 4.45, "ballistic_conductance_1e15_S_m2": {"(001)": 0.209, "(100)": 0.197, "(010)": 0.165, "(110)": 0.17, "(101)": 0.2, "(011)": 0.185, "(111)": 0.177}}, "PBEsol": {"rho_lambda_1e-16_ohm_m2": {"xx": 30.6, "xz": 4.6, "yy": 45.7, "zx": 4.6, "zz": 30.8, "mean": 33.9}, "mean_speed_1e5_m_s": 4.27, "ballistic_conductance_1e15_S_m2": {"(001)": 0.235, "(100)": 0.229, "(010)": 0.185, "(110)": 0.192, "(101)": 0.224, "(011)": 0.207, "(111)": 0.198}}, "LAK": {"rho_lambda_1e-16_ohm_m2": {"xx": 41.9, "xz": 5.75, "yy": 54.4, "zx": 5.75, "zz": 35.4, "mean": 41.9}, "mean_speed_1e5_m_s": 4.51, "ballistic_conductance_1e15_S_m2": {"(001)": 0.198, "(100)": 0.173, "(010)": 0.152, "(110)": 0.156, "(101)": 0.186, "(011)": 0.172, "(111)": 0.165}}, "HSE06": {"rho_lambda_1e-16_ohm_m2": {"xx": 42.5, "xz": 5.18, "yy": 52.9, "zx": 5.18, "zz": 33.1, "mean": 40.7}, "mean_speed_1e5_m_s": 5.2, "ballistic_conductance_1e15_S_m2": {"(001)": 0.21, "(100)": 0.175, "(010)": 0.155, "(110)": 0.16, "(101)": 0.194, "(011)": 0.178, "(111)": 0.171}}, "r²SCAN with spin–orbit coupling": {"rho_lambda_1e-16_ohm_m2": {"xx": 43.7, "xz": 7.44, "yy": 53.3, "zx": 7.44, "zz": 44.0, "mean": 45.6}, "mean_speed_1e5_m_s": 3.89, "ballistic_conductance_1e15_S_m2": {"(001)": 0.168, "(100)": 0.162, "(010)": 0.15, "(110)": 0.151, "(101)": 0.16, "(011)": 0.159, "(111)": 0.149}}}, "at_0_K": {"Hall_coefficient_1e-10_m3_C": {"r²SCAN": {"equal_mean_free_paths": {"xx": -8.98, "xz": -3.32, "yy": 2.83, "zx": -1.97, "zz": 4.26, "mean": -0.632}, "equal_relaxation_times": {"xx": -18.4, "xz": -6.17, "yy": -10.9, "zx": -6.72, "zz": -5.68, "mean": -11.6}}, "LAK": {"equal_mean_free_paths": {"xx": -11.9, "xz": -6.07, "yy": 1.25, "zx": -4.93, "zz": 5.84, "mean": -1.62}, "equal_relaxation_times": {"xx": -21.1, "xz": -7.06, "yy": -10.0, "zx": -7.45, "zz": -3.58, "mean": -11.6}}, "HSE06": {"equal_mean_free_paths": {"xx": -10.9, "xz": -4.64, "yy": 2.15, "zx": -2.42, "zz": 15.0, "mean": 2.07}, "equal_relaxation_times": {"xx": -18.2, "xz": -6.8, "yy": -8.96, "zx": -8.72, "zz": -1.34, "mean": -9.48}}, "r²SCAN with spin–orbit coupling": {"equal_mean_free_paths": {"xx": -15.1, "xz": -5.65, "yy": -8.77, "zx": -3.43, "zz": -0.086, "mean": -7.99}, "equal_relaxation_times": {"xx": -24.8, "xz": -6.63, "yy": -26.4, "zx": -10.0, "zz": -19.6, "mean": -23.6}}}, "largest_change_of_a_component_with_finer_meshes_and_sheets_in_r²SCAN": {"equal_mean_free_paths": {"1e-10_m3_C": 0.011, "percent_of_the_largest_component": 0.1}, "equal_relaxation_times": {"1e-10_m3_C": 0.029, "percent_of_the_largest_component": 0.2}}}, "copper_calculated_likewise": {"Hall_coefficient_at_295_K_1e-10_m3_C": {"with_the_phonons'_scattering": {"r²SCAN": -0.399, "PBEsol": -0.389, "RPBE": -0.477}, "equal_mean_free_paths": {"r²SCAN": -0.357, "PBEsol": -0.358, "LAK": -0.35, "HSE06": -0.375}, "equal_relaxation_times": {"r²SCAN": -0.452, "PBEsol": -0.453, "LAK": -0.444, "HSE06": -0.472}}, "transverse_magnetoresistance_at_100_T_nm_percent": {"r²SCAN": 0.027, "PBEsol": 0.027, "LAK": 0.027, "HSE06": 0.028}}, "structure_in_r²SCAN": {"conventional_cell": {"lengths_A": [10.3562, 6.013, 8.3159], "angles_deg": [90.0, 103.29, 90.0]}, "primitive_vectors_A": [[5.1781, -3.0065, 0.0], [5.1781, 3.0065, 0.0], [-1.9123, 0.0, 8.0931]], "fractional_sites": [["Sr", 0.0049, 0.2905, 0.1468], ["Sr", 0.7095, 0.9951, 0.3532], ["Sr", 0.9951, 0.7095, 0.8532], ["Sr", 0.2905, 0.0049, 0.6468], ["Pt", 0.7763, 0.4989, 0.5022], ["Pt", 0.5011, 0.2237, 0.9978], ["Pt", 0.2237, 0.5011, 0.4978], ["Pt", 0.4989, 0.7763, 0.0022], ["In", 0.3676, 0.6324, 0.25], ["In", 0.6324, 0.3676, 0.75]]}, "notes_on_the_results": {"doubts": ["For a field along at least one axis, the Hall coefficient's sign depends on the scattering.", "In r²SCAN its bands' parts of the mean Hall coefficient for equal paths nearly cancel, so unequal scattering could change even its sign."]}, "run_times": ["r²SCAN relaxation of the crystal, with a search for lower electronic states, in our DFT code (10 atoms): 736 s on 32 vCPUs (Intel Xeon).", "r²SCAN Fermi sheets at 295 K, with their orbits in a magnetic field, in our DFT code (10 atoms): 262 s on 16 vCPUs (AMD EPYC).", "r²SCAN Fermi sheets at 0 K, with their orbits in a magnetic field, in our DFT code, 2 runs (10 atoms): 47 to 207 s each on 16 vCPUs (AMD EPYC, Intel Xeon).", "PBEsol Fermi sheets at 295 K, with their orbits in a magnetic field, in our DFT code (10 atoms): 249 s on 16 vCPUs (Intel Xeon).", "LAK Fermi sheets at 295 K, with their orbits in a magnetic field, in our DFT code (10 atoms): 132 s on 16 vCPUs (AMD EPYC).", "LAK Fermi sheets at 0 K, with their orbits in a magnetic field, in our DFT code (10 atoms): 126 s on 16 vCPUs (Intel Xeon).", "HSE06 Fermi sheets at 295 K, with their orbits in a magnetic field, in our DFT code (10 atoms): 440 s on 16 vCPUs (Intel Xeon).", "HSE06 Fermi sheets at 0 K, with their orbits in a magnetic field, in our DFT code (10 atoms): 179 s on 16 vCPUs (Intel Xeon).", "r²SCAN with spin–orbit coupling Fermi sheets at 295 K, with their orbits in a magnetic field, in our DFT code (10 atoms): 335 s on 16 vCPUs (AMD EPYC).", "r²SCAN with spin–orbit coupling Fermi sheets at 0 K, with their orbits in a magnetic field, in our DFT code (10 atoms): 239 s on 16 vCPUs (AMD EPYC)."]}